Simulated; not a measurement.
{"formula": "ZrTi2PdN", "space_group": "P4/mmm", "property": "orbital make-up of the electronic states", "method": {"name": "r²SCAN, with Löwdin's projections of the states", "program": "our DFT code", "known_error": "In our tests on 61 crystals, our DFT code and VASP agreed within 0.05 eV on a centre and 1 point on a share nine times in ten, but another choice of orbitals often changes a share by 10 to 60% of itself, and typically moves a centre by 0.1 eV, or by 0.3 for an early metal's d and 0.7 for a metal's p."}, "notes": ["Our DFT code projects the states on free atoms' orbitals, made orthogonal by Löwdin's method, and our own script averages over energy, so counts and shares are approximate.", "A shell's centre is the mean energy of the middle 80% of its filled states, over all its element's atoms, and its marks are the means around their 10% and 90% points. Its count includes its share of the bonds, so a formally empty shell has one too.", "What a shell has below the lowest energy that is counted, as in the 2s bands of N, O and F, is left out, so its count can be short.", "Energies are from the Fermi level, and states are counted down to −12 eV. A shell may have gaps between its marks, so its centre is a mean and needn't be a level. Weight in a distant band can pull a mark far out, and the centre too.", "Densities of states are of both spins, and are converged to about 5%, except beside narrow peaks and in dips. Those at the Fermi level are averaged over about 0.1 eV, so beside a steep edge they take in its tail.", "The rest of the states lies in shells that aren't named, such as most elements' outer s, or in no orbital, as between the atoms. Most metals' empty p shells aren't projected on, so their neighbours' counts and shares take in part of that weight."], "values": {"filled_shells": {"Zr 4d": {"electrons_per_atom": 2.9, "centre_eV": -2.46, "lower_mark_eV": -5.7, "upper_mark_eV": -0.5}, "Ti 3d": {"electrons_per_atom": 2.7, "centre_eV": -1.93, "lower_mark_eV": -5.4, "upper_mark_eV": -0.3}, "Pd 4d": {"electrons_per_atom": 9.2, "centre_eV": -3.44, "lower_mark_eV": -4.1, "upper_mark_eV": -2.4}, "N 2p": {"electrons_per_atom": 4.1, "centre_eV": -5.36, "lower_mark_eV": -6.6, "upper_mark_eV": -3.7}}, "states_at_the_fermi_level_per_eV_per_atom": 0.6, "mean_states_per_eV_per_atom_in_ranges_from_the_fermi_level": {"−1.5 to 0 eV": 0.76, "−0.3 to 0 eV": 0.58, "0 to 0.3 eV": 0.82, "0 to 1.5 eV": 0.94}, "shares_at_the_fermi_level_percent": {"Ti 3d": 65, "Zr 4d": 17, "Pd 4d": 8, "N 2p": 1, "the rest": 10}, "states_at_the_fermi_level_per_eV_per_atom_of_its_element": {"Zr 4d": 0.5, "Ti 3d": 0.98, "Pd 4d": 0.23, "N 2p": 0.029}}, "structure": {"cell": {"a": 4.106, "c": 4.427}, "sites": [["Zr", "1a", 0, 0, 0], ["Ti", "2e", 0, 0.5, 0.5], ["Pd", "1c", 0.5, 0.5, 0], ["N", "1b", 0, 0, 0.5]], "relaxed_in": "r²SCAN", "starting_structure": "a calculated one from the Alexandria database"}, "ground_state": {"method": "r²SCAN", "program": "our DFT code", "energy_above_hull_meV_per_atom": 75, "magnetic_order": "none"}, "notes_on_the_results": {"notes": ["Within 1.5 eV of the Fermi level the density of states, per eV and atom and averaged over about 0.1 eV, is highest (1.20) at +1.30 eV. Within 1.5 eV of the Fermi level it is lowest (0.47) at the lower end of that range."]}, "run_times": {"this_property": ["Our DFT code, r²SCAN single point with density of states (5 atoms, 648 k-points, 3,840-point k-mesh for the density of states): 18 s on 4 vCPUs (AMD EPYC)."]}}